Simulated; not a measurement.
{"series": "X–Cl + H₂O → X–OH + HCl (X is the site's own atom), at the dangling bond that H113 leaves in a stack of SiO₂ on Si(001) (model 3), and in stacks of the same bonding, by the channel's share of Ge", "what_changes": "the channel's share of Ge", "about": "These values are gathered from the members' own records, and the series may have further members that aren't given here. A pair of members is compared in the methods that have both. The methods disagree on it if two put it in opposite orders, each by more than any stated margin, and it's otherwise too close to tell if one is within that margin. Signs are counted likewise. A percentage is null where the mean size is within the margin. Agreement between methods doesn't show that they're right.", "quantities": [{"quantity": "the barrier from the start, in eV", "methods_and_checks": [{"for": ["25%: a dangling bond on Si, backed by three O, with Si₀.₇₅Ge₀.₂₅"], "about": "Plane-wave PAW DFT, with waves that fade out about a cutoff of 510 eV and end at 561, the one k-point (¼, ¼, ¼) and 0.01 eV of Gaussian smearing. A learned potential proposed each route, and r²SCAN and HSE06 each relaxed its ends and its elastic band, unless a member's note says otherwise. The other hybrids are single points on HSE06's path, and the other functionals on r²SCAN's. Each member has its own lowest route, so the partner atoms can differ, as well as what the series changes. A route has a start and an end. Each is this route's own local minimum, with the reactants or the products side by side, and their lowest form can lie well under it. A site alone was relaxed once from the clean stack's structure, with no search for lower forms. Against 10 measured activation energies of H₂'s reaction with dangling bonds and of the H's loss, with zero-point terms, HSE06 was 0.35 eV off on average (16% of their size). That missed our marks, but beat predicting no change between like cases. The others' mean misses were: HISS 0.36 eV (17%), r²SCAN 0.39 eV (18%). At the Si and Ge of a channel, its barriers counted from H₂ in the gas were on average 0.33 eV too low (21%), and its energies to free an H atom 0.48 eV too high (18%). Some of the measured barriers count from H₂ dissolved in the oxide, which could move that first error by 0.1 eV (6%) either way. Those are all in Si, SiGe, SiC or SiO₂, and no other material's, passivant's or step's energy was checked. On SiO₂ on strained Si₀.₇₅Ge₀.₂₅(001): The disorder of so small a cell leaves a built-in field of about 0.5 V/nm in the film, in HSE06, which shifts its levels with depth. The alloy's order has two planes of pure Si and two of half Ge in turn, which a trend with depth will follow. The three planes beside interface 2 have no Ge."}, {"for": ["50%: a dangling bond on Si, backed by three O, with Si₀.₅Ge₀.₅"], "about": "Plane-wave PAW DFT, with waves that fade out about a cutoff of 510 eV and end at 561, the one k-point (¼, ¼, ¼) and 0.01 eV of Gaussian smearing. A learned potential proposed each route, and r²SCAN and HSE06 each relaxed its ends and its elastic band, unless a member's note says otherwise. The other hybrids are single points on HSE06's path, and the other functionals on r²SCAN's. Each member has its own lowest route, so the partner atoms can differ, as well as what the series changes. A route has a start and an end. Each is this route's own local minimum, with the reactants or the products side by side, and their lowest form can lie well under it. A site alone was relaxed once from the clean stack's structure, with no search for lower forms. Against 10 measured activation energies of H₂'s reaction with dangling bonds and of the H's loss, with zero-point terms, HSE06 was 0.35 eV off on average (16% of their size). That missed our marks, but beat predicting no change between like cases. The others' mean misses were: HISS 0.36 eV (17%), r²SCAN 0.39 eV (18%). At the Si and Ge of a channel, its barriers counted from H₂ in the gas were on average 0.33 eV too low (21%), and its energies to free an H atom 0.48 eV too high (18%). Some of the measured barriers count from H₂ dissolved in the oxide, which could move that first error by 0.1 eV (6%) either way. Those are all in Si, SiGe, SiC or SiO₂, and no other material's, passivant's or step's energy was checked. On SiO₂ on strained Si₀.₅Ge₀.₅(001): The disorder of so small a cell leaves a built-in field of about 0.5 V/nm in the film, in HSE06, which shifts its levels with depth."}], "members": [{"member": "25%: a dangling bond on Si, backed by three O, with Si₀.₇₅Ge₀.₂₅", "note": "In r²SCAN another route's start, with the reactants placed otherwise, lies 0.06 eV under this one's, so the barrier from there is that much higher.", "HSE06": 1.1, "HISS": 1.21, "r²SCAN": 1.14, "r²SCAN+rVV10": 1.13, "RPBE": 1.0}, {"member": "50%: a dangling bond on Si, backed by three O, with Si₀.₅Ge₀.₅", "note": "In r²SCAN another route's start, with the reactants placed otherwise, lies 0.06 eV under this one's, so the barrier from there is that much higher.", "HSE06": 1.1, "HISS": 1.21, "r²SCAN": 1.14, "r²SCAN+rVV10": 1.13, "RPBE": 0.99}], "agreement": {"margin": 0.05, "all methods": {"on_each_member's_sign": {"agree": 2, "disagree": 0}, "on_each_pair's_order": {"agree": 0, "disagree": 0, "too_close_to_tell": 1}}, "HISS against HSE06": {"on_each_member's_sign": {"agree": 2, "disagree": 0}, "on_each_pair's_order": {"agree": 0, "disagree": 0, "too_close_to_tell": 1}, "mean_difference": 0.11, "mean_absolute_difference_as_percent_of_the_mean_size": 10.0, "mean_absolute_difference_in_changes_between_members_as_percent_of_their_mean_size": null}, "r²SCAN against HSE06": {"on_each_member's_sign": {"agree": 2, "disagree": 0}, "on_each_pair's_order": {"agree": 0, "disagree": 0, "too_close_to_tell": 1}, "mean_difference": 0.04, "mean_absolute_difference_as_percent_of_the_mean_size": 3.6, "mean_absolute_difference_in_changes_between_members_as_percent_of_their_mean_size": null}, "r²SCAN+rVV10 against HSE06": {"on_each_member's_sign": {"agree": 2, "disagree": 0}, "on_each_pair's_order": {"agree": 0, "disagree": 0, "too_close_to_tell": 1}, "mean_difference": 0.03, "mean_absolute_difference_as_percent_of_the_mean_size": 2.7, "mean_absolute_difference_in_changes_between_members_as_percent_of_their_mean_size": null}, "RPBE against HSE06": {"on_each_member's_sign": {"agree": 2, "disagree": 0}, "on_each_pair's_order": {"agree": 0, "disagree": 0, "too_close_to_tell": 1}, "mean_difference": -0.105, "mean_absolute_difference_as_percent_of_the_mean_size": 9.5, "mean_absolute_difference_in_changes_between_members_as_percent_of_their_mean_size": null}}}, {"quantity": "the reverse barrier, in eV", "methods_and_checks": [{"for": ["25%: a dangling bond on Si, backed by three O, with Si₀.₇₅Ge₀.₂₅"], "about": "Plane-wave PAW DFT, with waves that fade out about a cutoff of 510 eV and end at 561, the one k-point (¼, ¼, ¼) and 0.01 eV of Gaussian smearing. A learned potential proposed each route, and r²SCAN and HSE06 each relaxed its ends and its elastic band, unless a member's note says otherwise. The other hybrids are single points on HSE06's path, and the other functionals on r²SCAN's. Each member has its own lowest route, so the partner atoms can differ, as well as what the series changes. A route has a start and an end. Each is this route's own local minimum, with the reactants or the products side by side, and their lowest form can lie well under it. A site alone was relaxed once from the clean stack's structure, with no search for lower forms. Against 10 measured activation energies of H₂'s reaction with dangling bonds and of the H's loss, with zero-point terms, HSE06 was 0.35 eV off on average (16% of their size). That missed our marks, but beat predicting no change between like cases. The others' mean misses were: HISS 0.36 eV (17%), r²SCAN 0.39 eV (18%). At the Si and Ge of a channel, its barriers counted from H₂ in the gas were on average 0.33 eV too low (21%), and its energies to free an H atom 0.48 eV too high (18%). Some of the measured barriers count from H₂ dissolved in the oxide, which could move that first error by 0.1 eV (6%) either way. Those are all in Si, SiGe, SiC or SiO₂, and no other material's, passivant's or step's energy was checked. On SiO₂ on strained Si₀.₇₅Ge₀.₂₅(001): The disorder of so small a cell leaves a built-in field of about 0.5 V/nm in the film, in HSE06, which shifts its levels with depth. The alloy's order has two planes of pure Si and two of half Ge in turn, which a trend with depth will follow. The three planes beside interface 2 have no Ge."}, {"for": ["50%: a dangling bond on Si, backed by three O, with Si₀.₅Ge₀.₅"], "about": "Plane-wave PAW DFT, with waves that fade out about a cutoff of 510 eV and end at 561, the one k-point (¼, ¼, ¼) and 0.01 eV of Gaussian smearing. A learned potential proposed each route, and r²SCAN and HSE06 each relaxed its ends and its elastic band, unless a member's note says otherwise. The other hybrids are single points on HSE06's path, and the other functionals on r²SCAN's. Each member has its own lowest route, so the partner atoms can differ, as well as what the series changes. A route has a start and an end. Each is this route's own local minimum, with the reactants or the products side by side, and their lowest form can lie well under it. A site alone was relaxed once from the clean stack's structure, with no search for lower forms. Against 10 measured activation energies of H₂'s reaction with dangling bonds and of the H's loss, with zero-point terms, HSE06 was 0.35 eV off on average (16% of their size). That missed our marks, but beat predicting no change between like cases. The others' mean misses were: HISS 0.36 eV (17%), r²SCAN 0.39 eV (18%). At the Si and Ge of a channel, its barriers counted from H₂ in the gas were on average 0.33 eV too low (21%), and its energies to free an H atom 0.48 eV too high (18%). Some of the measured barriers count from H₂ dissolved in the oxide, which could move that first error by 0.1 eV (6%) either way. Those are all in Si, SiGe, SiC or SiO₂, and no other material's, passivant's or step's energy was checked. On SiO₂ on strained Si₀.₅Ge₀.₅(001): The disorder of so small a cell leaves a built-in field of about 0.5 V/nm in the film, in HSE06, which shifts its levels with depth."}], "members": [{"member": "25%: a dangling bond on Si, backed by three O, with Si₀.₇₅Ge₀.₂₅", "note": "In r²SCAN another route's start, with the reactants placed otherwise, lies 0.06 eV under this one's, so the barrier from there is that much higher.", "HSE06": 1.34, "HISS": 1.45, "r²SCAN": 1.33, "r²SCAN+rVV10": 1.3, "RPBE": 1.25}, {"member": "50%: a dangling bond on Si, backed by three O, with Si₀.₅Ge₀.₅", "note": "In r²SCAN another route's start, with the reactants placed otherwise, lies 0.06 eV under this one's, so the barrier from there is that much higher.", "HSE06": 1.34, "HISS": 1.46, "r²SCAN": 1.34, "r²SCAN+rVV10": 1.31, "RPBE": 1.25}], "agreement": {"margin": 0.05, "all methods": {"on_each_member's_sign": {"agree": 2, "disagree": 0}, "on_each_pair's_order": {"agree": 0, "disagree": 0, "too_close_to_tell": 1}}, "HISS against HSE06": {"on_each_member's_sign": {"agree": 2, "disagree": 0}, "on_each_pair's_order": {"agree": 0, "disagree": 0, "too_close_to_tell": 1}, "mean_difference": 0.115, "mean_absolute_difference_as_percent_of_the_mean_size": 8.6, "mean_absolute_difference_in_changes_between_members_as_percent_of_their_mean_size": null}, "r²SCAN against HSE06": {"on_each_member's_sign": {"agree": 2, "disagree": 0}, "on_each_pair's_order": {"agree": 0, "disagree": 0, "too_close_to_tell": 1}, "mean_difference": -0.005, "mean_absolute_difference_as_percent_of_the_mean_size": 0.4, "mean_absolute_difference_in_changes_between_members_as_percent_of_their_mean_size": null}, "r²SCAN+rVV10 against HSE06": {"on_each_member's_sign": {"agree": 2, "disagree": 0}, "on_each_pair's_order": {"agree": 0, "disagree": 0, "too_close_to_tell": 1}, "mean_difference": -0.035, "mean_absolute_difference_as_percent_of_the_mean_size": 2.6, "mean_absolute_difference_in_changes_between_members_as_percent_of_their_mean_size": null}, "RPBE against HSE06": {"on_each_member's_sign": {"agree": 2, "disagree": 0}, "on_each_pair's_order": {"agree": 0, "disagree": 0, "too_close_to_tell": 1}, "mean_difference": -0.09, "mean_absolute_difference_as_percent_of_the_mean_size": 6.7, "mean_absolute_difference_in_changes_between_members_as_percent_of_their_mean_size": null}}}, {"quantity": "the reaction energy, in eV", "methods_and_checks": [{"for": ["25%: a dangling bond on Si, backed by three O, with Si₀.₇₅Ge₀.₂₅"], "about": "Plane-wave PAW DFT, with waves that fade out about a cutoff of 510 eV and end at 561, the one k-point (¼, ¼, ¼) and 0.01 eV of Gaussian smearing. A learned potential proposed each route, and r²SCAN and HSE06 each relaxed its ends and its elastic band, unless a member's note says otherwise. The other hybrids are single points on HSE06's path, and the other functionals on r²SCAN's. Each member has its own lowest route, so the partner atoms can differ, as well as what the series changes. A route has a start and an end. Each is this route's own local minimum, with the reactants or the products side by side, and their lowest form can lie well under it. A site alone was relaxed once from the clean stack's structure, with no search for lower forms. Against 10 measured activation energies of H₂'s reaction with dangling bonds and of the H's loss, with zero-point terms, HSE06 was 0.35 eV off on average (16% of their size). That missed our marks, but beat predicting no change between like cases. The others' mean misses were: HISS 0.36 eV (17%), r²SCAN 0.39 eV (18%). At the Si and Ge of a channel, its barriers counted from H₂ in the gas were on average 0.33 eV too low (21%), and its energies to free an H atom 0.48 eV too high (18%). Some of the measured barriers count from H₂ dissolved in the oxide, which could move that first error by 0.1 eV (6%) either way. Those are all in Si, SiGe, SiC or SiO₂, and no other material's, passivant's or step's energy was checked. On SiO₂ on strained Si₀.₇₅Ge₀.₂₅(001): The disorder of so small a cell leaves a built-in field of about 0.5 V/nm in the film, in HSE06, which shifts its levels with depth. The alloy's order has two planes of pure Si and two of half Ge in turn, which a trend with depth will follow. The three planes beside interface 2 have no Ge."}, {"for": ["50%: a dangling bond on Si, backed by three O, with Si₀.₅Ge₀.₅"], "about": "Plane-wave PAW DFT, with waves that fade out about a cutoff of 510 eV and end at 561, the one k-point (¼, ¼, ¼) and 0.01 eV of Gaussian smearing. A learned potential proposed each route, and r²SCAN and HSE06 each relaxed its ends and its elastic band, unless a member's note says otherwise. The other hybrids are single points on HSE06's path, and the other functionals on r²SCAN's. Each member has its own lowest route, so the partner atoms can differ, as well as what the series changes. A route has a start and an end. Each is this route's own local minimum, with the reactants or the products side by side, and their lowest form can lie well under it. A site alone was relaxed once from the clean stack's structure, with no search for lower forms. Against 10 measured activation energies of H₂'s reaction with dangling bonds and of the H's loss, with zero-point terms, HSE06 was 0.35 eV off on average (16% of their size). That missed our marks, but beat predicting no change between like cases. The others' mean misses were: HISS 0.36 eV (17%), r²SCAN 0.39 eV (18%). At the Si and Ge of a channel, its barriers counted from H₂ in the gas were on average 0.33 eV too low (21%), and its energies to free an H atom 0.48 eV too high (18%). Some of the measured barriers count from H₂ dissolved in the oxide, which could move that first error by 0.1 eV (6%) either way. Those are all in Si, SiGe, SiC or SiO₂, and no other material's, passivant's or step's energy was checked. On SiO₂ on strained Si₀.₅Ge₀.₅(001): The disorder of so small a cell leaves a built-in field of about 0.5 V/nm in the film, in HSE06, which shifts its levels with depth."}], "members": [{"member": "25%: a dangling bond on Si, backed by three O, with Si₀.₇₅Ge₀.₂₅", "note": "In r²SCAN another route's start, with the reactants placed otherwise, lies 0.06 eV under this one's, so the barrier from there is that much higher.", "HSE06": -0.24, "HISS": -0.24, "r²SCAN": -0.19, "r²SCAN+rVV10": -0.17, "RPBE": -0.25}, {"member": "50%: a dangling bond on Si, backed by three O, with Si₀.₅Ge₀.₅", "note": "In r²SCAN another route's start, with the reactants placed otherwise, lies 0.06 eV under this one's, so the barrier from there is that much higher.", "HSE06": -0.24, "HISS": -0.25, "r²SCAN": -0.2, "r²SCAN+rVV10": -0.18, "RPBE": -0.26}], "agreement": {"margin": 0.05, "all methods": {"on_each_member's_sign": {"agree": 2, "disagree": 0}, "on_each_pair's_order": {"agree": 0, "disagree": 0, "too_close_to_tell": 1}}, "HISS against HSE06": {"on_each_member's_sign": {"agree": 2, "disagree": 0}, "on_each_pair's_order": {"agree": 0, "disagree": 0, "too_close_to_tell": 1}, "mean_difference": -0.005, "mean_absolute_difference_as_percent_of_the_mean_size": 2.1, "mean_absolute_difference_in_changes_between_members_as_percent_of_their_mean_size": null}, "r²SCAN against HSE06": {"on_each_member's_sign": {"agree": 2, "disagree": 0}, "on_each_pair's_order": {"agree": 0, "disagree": 0, "too_close_to_tell": 1}, "mean_difference": 0.045, "mean_absolute_difference_as_percent_of_the_mean_size": 18.7, "mean_absolute_difference_in_changes_between_members_as_percent_of_their_mean_size": null}, "r²SCAN+rVV10 against HSE06": {"on_each_member's_sign": {"agree": 2, "disagree": 0}, "on_each_pair's_order": {"agree": 0, "disagree": 0, "too_close_to_tell": 1}, "mean_difference": 0.065, "mean_absolute_difference_as_percent_of_the_mean_size": 27.1, "mean_absolute_difference_in_changes_between_members_as_percent_of_their_mean_size": null}, "RPBE against HSE06": {"on_each_member's_sign": {"agree": 2, "disagree": 0}, "on_each_pair's_order": {"agree": 0, "disagree": 0, "too_close_to_tell": 1}, "mean_difference": -0.015, "mean_absolute_difference_as_percent_of_the_mean_size": 6.3, "mean_absolute_difference_in_changes_between_members_as_percent_of_their_mean_size": null}}}, {"quantity": "the top's height over the separated reactants, with the site neutral, any molecule in the gas and any carrier at the band edge of the material that each member names, in eV", "methods_and_checks": [{"for": ["25%: a dangling bond on Si, backed by three O, with Si₀.₇₅Ge₀.₂₅"], "about": "Plane-wave PAW DFT, with waves that fade out about a cutoff of 510 eV and end at 561, the one k-point (¼, ¼, ¼) and 0.01 eV of Gaussian smearing. A learned potential proposed each route, and r²SCAN and HSE06 each relaxed its ends and its elastic band, unless a member's note says otherwise. The other hybrids are single points on HSE06's path, and the other functionals on r²SCAN's. Each member has its own lowest route, so the partner atoms can differ, as well as what the series changes. A route has a start and an end. Each is this route's own local minimum, with the reactants or the products side by side, and their lowest form can lie well under it. A site alone was relaxed once from the clean stack's structure, with no search for lower forms. Against 10 measured activation energies of H₂'s reaction with dangling bonds and of the H's loss, with zero-point terms, HSE06 was 0.35 eV off on average (16% of their size). That missed our marks, but beat predicting no change between like cases. The others' mean misses were: HISS 0.36 eV (17%), r²SCAN 0.39 eV (18%). At the Si and Ge of a channel, its barriers counted from H₂ in the gas were on average 0.33 eV too low (21%), and its energies to free an H atom 0.48 eV too high (18%). Some of the measured barriers count from H₂ dissolved in the oxide, which could move that first error by 0.1 eV (6%) either way. Those are all in Si, SiGe, SiC or SiO₂, and no other material's, passivant's or step's energy was checked. On SiO₂ on strained Si₀.₇₅Ge₀.₂₅(001): The disorder of so small a cell leaves a built-in field of about 0.5 V/nm in the film, in HSE06, which shifts its levels with depth. The alloy's order has two planes of pure Si and two of half Ge in turn, which a trend with depth will follow. The three planes beside interface 2 have no Ge."}, {"for": ["50%: a dangling bond on Si, backed by three O, with Si₀.₅Ge₀.₅"], "about": "Plane-wave PAW DFT, with waves that fade out about a cutoff of 510 eV and end at 561, the one k-point (¼, ¼, ¼) and 0.01 eV of Gaussian smearing. A learned potential proposed each route, and r²SCAN and HSE06 each relaxed its ends and its elastic band, unless a member's note says otherwise. The other hybrids are single points on HSE06's path, and the other functionals on r²SCAN's. Each member has its own lowest route, so the partner atoms can differ, as well as what the series changes. A route has a start and an end. Each is this route's own local minimum, with the reactants or the products side by side, and their lowest form can lie well under it. A site alone was relaxed once from the clean stack's structure, with no search for lower forms. Against 10 measured activation energies of H₂'s reaction with dangling bonds and of the H's loss, with zero-point terms, HSE06 was 0.35 eV off on average (16% of their size). That missed our marks, but beat predicting no change between like cases. The others' mean misses were: HISS 0.36 eV (17%), r²SCAN 0.39 eV (18%). At the Si and Ge of a channel, its barriers counted from H₂ in the gas were on average 0.33 eV too low (21%), and its energies to free an H atom 0.48 eV too high (18%). Some of the measured barriers count from H₂ dissolved in the oxide, which could move that first error by 0.1 eV (6%) either way. Those are all in Si, SiGe, SiC or SiO₂, and no other material's, passivant's or step's energy was checked. On SiO₂ on strained Si₀.₅Ge₀.₅(001): The disorder of so small a cell leaves a built-in field of about 0.5 V/nm in the film, in HSE06, which shifts its levels with depth."}], "members": [{"member": "25%: a dangling bond on Si, backed by three O, with Si₀.₇₅Ge₀.₂₅", "note": "In r²SCAN another route's start, with the reactants placed otherwise, lies 0.06 eV under this one's, so the barrier from there is that much higher.", "HSE06": 1.21, "HISS": 1.22, "r²SCAN": 1.0, "r²SCAN+rVV10": 0.79, "RPBE": 1.58}, {"member": "50%: a dangling bond on Si, backed by three O, with Si₀.₅Ge₀.₅", "note": "In r²SCAN another route's start, with the reactants placed otherwise, lies 0.06 eV under this one's, so the barrier from there is that much higher.", "HSE06": 1.21, "HISS": 1.23, "r²SCAN": 1.0, "r²SCAN+rVV10": 0.79, "RPBE": 1.58}], "agreement": {"margin": 0.05, "all methods": {"on_each_member's_sign": {"agree": 2, "disagree": 0}, "on_each_pair's_order": {"agree": 0, "disagree": 0, "too_close_to_tell": 1}}, "HISS against HSE06": {"on_each_member's_sign": {"agree": 2, "disagree": 0}, "on_each_pair's_order": {"agree": 0, "disagree": 0, "too_close_to_tell": 1}, "mean_difference": 0.015, "mean_absolute_difference_as_percent_of_the_mean_size": 1.2, "mean_absolute_difference_in_changes_between_members_as_percent_of_their_mean_size": null}, "r²SCAN against HSE06": {"on_each_member's_sign": {"agree": 2, "disagree": 0}, "on_each_pair's_order": {"agree": 0, "disagree": 0, "too_close_to_tell": 1}, "mean_difference": -0.21, "mean_absolute_difference_as_percent_of_the_mean_size": 17.4, "mean_absolute_difference_in_changes_between_members_as_percent_of_their_mean_size": null}, "r²SCAN+rVV10 against HSE06": {"on_each_member's_sign": {"agree": 2, "disagree": 0}, "on_each_pair's_order": {"agree": 0, "disagree": 0, "too_close_to_tell": 1}, "mean_difference": -0.42, "mean_absolute_difference_as_percent_of_the_mean_size": 34.7, "mean_absolute_difference_in_changes_between_members_as_percent_of_their_mean_size": null}, "RPBE against HSE06": {"on_each_member's_sign": {"agree": 2, "disagree": 0}, "on_each_pair's_order": {"agree": 0, "disagree": 0, "too_close_to_tell": 1}, "mean_difference": 0.37, "mean_absolute_difference_as_percent_of_the_mean_size": 30.6, "mean_absolute_difference_in_changes_between_members_as_percent_of_their_mean_size": null}}}]}